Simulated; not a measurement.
{"formula": "La4N2S3", "space_group": "C2/m", "property": "Seebeck coefficient against doping and temperature", "of": {"carriers": "electrons"}, "method": {"name": "Boltzmann equation at a constant relaxation time, on r²SCAN's bands with spin–orbit coupling and without rVV10", "program": "The DFT code and BoltzTraP2 26.3.1", "known_error": "In our only tests with gaps over 1 eV in r²SCAN, on three oxides and TiCoSb, whose gaps reach 2.2 eV, it fell short of all 14 measured coefficients, typically by a third. Our checks add no k-points between the lines that a note describes, so a value can occasionally be off by several times what they show, above all where many bands cross near an edge, as in a supercell."}, "notes": ["Each mass is that of one parabolic band with as many electrons and the same conductivity or Seebeck coefficient.", "While one sign of carrier conducts, the coefficient depends on how the relaxation time changes with energy, and not on its length. The second set of values has scattering in proportion to the density of states, which in doped crystals missed measurements by more, nearly always falling short, and sometimes had the wrong sign.", "The highest power factor is sought among the dopings of 10¹⁷ to 10²¹ per cm³ that give the coefficient the carriers' own sign, and leave the Fermi level within 0.5 eV of the gap.", "Doping only moves the Fermi level in the static crystal's bands, which is crude at 10²¹ per cm³. Phonon drag and polarons are left out, and whether the crystal can be so doped or so heated isn't calculated.", "The remaining notes are on the crystal's structure and ground state.", "The gap in r²SCAN+rVV10 is typically 20 to 30% too narrow, by our tests."], "caution": "Some of these results are doubtful; see the notes after them.", "structure": {"cell": {"a": 13.697, "b": 4.08, "c": 10.652, "beta": 131.17}, "sites": [["La", "4i", 0.2555, 0, 0.3609], ["La", "4i", 0.4365, 0, 0.1384], ["N", "4i", 0.349, 0, 0.6434], ["S", "2a", 0, 0, 0], ["S", "4i", 0.1597, 0, 0.7729]], "relaxed_in": "r²SCAN+rVV10", "starting_structure": "a calculated one from the Open Quantum Materials Database"}, "values": {"net_doping_per_cm3": [1e+18, 1e+19, 1e+20, 1e+21], "seebeck_coefficient_microvolt_per_K": {"300 K": [-558, -362, -176, -30], "600 K": [-633, -435, -238, -58], "900 K": [-669, -471, -273, -82]}, "seebeck_coefficient_with_scattering_by_density_of_states_microvolt_per_K": {"300 K": [-507, -312, -148, -26], "600 K": [-611, -414, -224, -49], "900 K": [-654, -456, -260, -68]}, "seebeck_coefficient_by_axis_microvolt_per_K": {"best conducting": {"300 K": [-561, -364, -177, -30], "600 K": [-633, -435, -238, -60], "900 K": [-669, -471, -273, -85]}, "second": {"300 K": [-569, -372, -185, -30], "600 K": [-642, -444, -247, -54], "900 K": [-673, -475, -276, -73]}, "third": {"300 K": [-490, -292, -101, -15], "600 K": [-557, -358, -164, -51], "900 K": [-608, -413, -221, -144]}}, "conductivity_over_relaxation_time_1e18_per_ohm_m_s": {"300 K": [0.026, 0.26, 2.5, 24], "600 K": [0.025, 0.25, 2.5, 23], "900 K": [0.024, 0.24, 2.4, 22]}, "conductivity_over_relaxation_time_by_axis_1e18_per_ohm_m_s": {"best conducting": {"300 K": [0.053, 0.53, 5.3, 49], "600 K": [0.052, 0.52, 5.2, 48], "900 K": [0.051, 0.51, 5.1, 47]}, "second": {"300 K": [0.019, 0.19, 1.9, 21], "600 K": [0.02, 0.2, 2.0, 20], "900 K": [0.02, 0.2, 2.0, 19]}, "third": {"300 K": [0.0047, 0.045, 0.32, 0.72], "600 K": [0.0025, 0.025, 0.2, 0.76], "900 K": [0.0018, 0.017, 0.16, 0.91]}}, "undoped_seebeck_coefficient_microvolt_per_K": {"900 K": -383}, "undoped_seebeck_coefficient_with_scattering_by_density_of_states_microvolt_per_K": {"900 K": -788}, "undoped_seebeck_coefficient_by_axis_microvolt_per_K": {"best conducting": {"900 K": -632}, "second": {"900 K": null}, "third": {"900 K": null}}, "undoped_conductivity_over_relaxation_time_1e18_per_ohm_m_s": {"900 K": 0.00039}, "undoped_conductivity_over_relaxation_time_by_axis_1e18_per_ohm_m_s": {"best conducting": {"900 K": 0.00069}, "second": {"900 K": 0.00028}, "third": {"900 K": 0.00018}}, "undoped_carriers_of_each_sign_per_cm3": {"900 K": 1.1e+16}, "fermi_level_above_the_conduction_band_bottom_eV": {"300 K": [-0.1, -0.04, 0.04, 0.25], "600 K": [-0.26, -0.14, 0.0, 0.25], "900 K": [-0.43, -0.25, -0.06, 0.24]}, "conductivity_mass_in_electron_masses": {"300 K": [1.1, 1.1, 1.1, 1.2], "600 K": [1.1, 1.1, 1.1, 1.2], "900 K": [1.2, 1.2, 1.2, 1.3]}, "seebeck_mass_in_electron_masses": {"300 K": [1.7, 1.7, 1.7, 1.0], "600 K": [1.5, 1.5, 1.4, 0.99], "900 K": [1.3, 1.3, 1.3, 0.96]}, "highest_power_factor_over_relaxation_time_1e10_W_per_m_K2_s": {"300 K": 8.0, "600 K": 16, "900 K": 23}, "doping_at_that_power_factor_per_cm3": {"300 K": 1e+20, "600 K": 2e+20, "900 K": 3e+20}, "seebeck_coefficient_at_that_power_factor_microvolt_per_K": {"300 K": -150, "600 K": -168, "900 K": -171}, "gap_of_these_bands_eV": 1.64}, "ground_state": {"method": "r²SCAN+rVV10", "program": "dft", "energy_above_hull_meV_per_atom": 15, "magnetic_order": "none"}, "notes_on_the_results": {"notes": ["The bands have a gap of 1.64 eV, against a gap of 1.64 eV without spin–orbit coupling. r²SCAN puts empty f bands too low and filled ones too high, so these results would be unreliable if the narrow f bands of La lay near a band edge, which this calculation doesn't tell.", "Within 0.3 eV of their bottom, the conduction bands have minima at the zone-boundary point k = (1, 0, −1) (one valley). Here k is in the reciprocal axes of the conventional cell. Valleys with a barrier of under 15 meV between them count as one. Where two bands cross, the interpolation can make the crossing look like a valley.", "The sums count the calculated bands' states within 1.2 eV of the band edges, with BoltzTraP2's limit on the Fermi function's argument (fd._FD_XMAX) set to 60. For the second set, our script finds the mean squared velocity at each energy in bins of 0.005 meV, on up to eight randomly shifted k-meshes.", "BoltzTraP2 interpolated the bands from 545 k-points that symmetry leaves distinct, and misses further points near the edges by about 1 meV. The crystal's lattice planes lie up to 8.0 Å apart, so each k-point near a band edge was put on a line of 12 across the zone, at right angles to those planes. As a check, the sums were repeated with lines of half as many, and with a Fourier series that is smoother from one line to the next, each time with other random shifts. That changes the given tables of Seebeck coefficients and conductivities by 2% or less, with a coefficient's size taken as at least 86 μV/K and at most 500. Any that it changes by over 5%, or doesn't give, is null, as is an axis's coefficient wherever its conductivity is. So is any mass or power factor that rests on one, or itself changes by over 10%, or whose best doping isn't settled.", "The undoped values hang on the gap, and the coefficient above all on the assumption that electrons and holes have the same relaxation time. At 900 K they hold only for a perfect crystal, since a real one's defects can outnumber so few carriers. At 300 and 600 K so few carriers cross the gap that they aren't given.", "The values without an axis are for grains of all orientations side by side. In so low a symmetry the axes are the conductivity's principal ones, which are found anew at each doping and temperature. It can conduct under 5% as well along the third as it does at best, so the coefficient there is of little use.", "The remaining notes are on the crystal's structure and ground state.", "The crystal lies 15 meV per atom above another structure of this formula, one from the Materials Project in space group Pnnm."]}, "run_times": {"this_property": ["r²SCAN single point, 2 runs (9 atoms): 8 s (48 k-points) and 16 s (180 k-points) on 4 vCPUs (AMD EPYC).", "r²SCAN single point with band energies, 2 runs (9 atoms, 48 k-points): 12 s (bands at 23 k-points) and 22 s (bands at 90 k-points) on 4 vCPUs (AMD EPYC).", "r²SCAN+SOC single point with band energies, 3 runs (9 atoms, 48 k-points): from 9 s (bands at 15 k-points) to 22 s (bands at 154 k-points) on 16 vCPUs (AMD EPYC), summing to 46 s.", "r²SCAN+SOC single point with band energies, 2 runs (9 atoms, 48 k-points): 2.5 min (bands at 179 k-points) and 8.8 min (bands at 180 k-points) on 4 vCPUs (Intel Xeon).", "BoltzTraP2, band interpolation and Boltzmann transport, 3 runs (9 atoms, 8 bands): from 9 s (311 irreducible k-points) to 11 s (545 irreducible k-points) on 4 vCPUs (AMD EPYC), summing to 29 s.", "BoltzTraP2, band interpolation and search for valleys (9 atoms, 8 bands, 192 irreducible k-points): 2 s on 4 vCPUs (Intel Xeon).", "Together these used 64 vCPU-minutes."]}}